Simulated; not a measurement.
{"formula": "Na3Al(HPO4)(PO4)(OH)", "space_group": "C2/m", "property": "surface energy and band edges", "of": {"face": "(0 0 1)", "terminations": ["H, with O at 0.57 Å, 2 Na at 0.72 Å, O at 1.20 Å and NaP at 2.18 Å beneath it as cut", "H, with O at 0.57 Å, O at 1.20 Å and NaP at 2.18 Å beneath it as cut"]}, "method": {"name": "r²SCAN on a slab", "program": "dft"}, "notes": ["The cut isn't flat, but goes round some atoms.", "The cut breaks 14.9 Na–O (2.20 to 2.64 Å) bonds per nm², besides 3.7 H···O (1.63 Å) hydrogen bonds, for the two new faces together.", "The slab's two sides differ, so its energy and stress are their means, and any pair of numbers is in the order of the terminations.", "The slab is bare and stoichiometric. A learned potential (PET-OMat) chose its cut.", "The remaining notes are on the crystal's structure and ground state.", "The gap in r²SCAN is typically 20 to 30% too narrow, by our tests."], "caution": "Some of these results are doubtful; see the notes after them.", "structure": {"cell": {"a": 15.23, "b": 7.046, "c": 7.018, "beta": 96.65}, "sites": [["Na", "4e", 0.25, 0.25, 0], ["Na", "4h", 0, 0.2349, 0.5], ["Na", "4i", 0.3874, 0, 0.7866], ["Al", "4f", 0.25, 0.25, 0.5], ["H", "4i", 0.0612, 0, 0.8971], ["H", "4i", 0.1916, 0, 0.6789], ["P", "4i", 0.1201, 0, 0.207], ["P", "4i", 0.3782, 0, 0.2752], ["O", "4i", 0.0264, 0, 0.2604], ["O", "4i", 0.1197, 0, 0.9791], ["O", "4i", 0.2414, 0, 0.6059], ["O", "4i", 0.3338, 0, 0.0697], ["O", "4i", 0.4781, 0, 0.2876], ["O", "8j", 0.1511, 0.321, 0.6163], ["O", "8j", 0.1715, 0.1799, 0.2733]], "relaxed_in": "r²SCAN", "starting_structure": "a calculated one from the Materials Project", "slab": {"atoms": 102, "thickness_A": 20.9, "surface_cell": {"a": 7.05, "b": 8.39, "gamma": 65.2}}}, "values": {"mean_surface_energy_J_per_m2": null, "ionisation_energy_eV": null, "electron_affinity_eV": null}, "ground_state": {"method": "r²SCAN", "program": "dft", "energy_above_hull_meV_per_atom": 0, "magnetic_order": "none"}, "notes_on_the_results": {"notes": ["As cut, the slab has an electric field inside, from a polar cut or from charge that passes between its sides, and it wasn't relaxed. Another termination of this face needn't have one. Such a field tilts a slab's levels, and makes its energy depend on its thickness. So its figures are unreliable, and none is given as a value."], "on_the_method": {"known_error": "None applies, since it gives no value."}}, "run_times": {"this_property": ["The learned potential PET-OMat, first guess at the structure, which DFT may not use (34 atoms): 13 s on 4 vCPUs (AMD EPYC).", "The learned potential PET-OMat, screening and relaxations of candidate slabs, 5 runs: from 3.1 min (at most 128 atoms, 1 face) to 17 min (at most 128 atoms, 11 faces) on 16 vCPUs, summing to 36 min.", "r²SCAN relaxation in a fixed cell, 4 runs (cell with vacuum): from 28 s (68 atoms, 9 k-points, 7 steps) to 83 s (102 atoms, 6 k-points, 13 steps) on 16 vCPUs (AMD EPYC), summing to 4.0 min.", "r²SCAN single point, 14 runs: from 8 s (34 atoms, 45 k-points) to 2.9 min (102 atoms, 64 k-points, cell with vacuum) on 16 vCPUs, summing to 11 min.", "r²SCAN single point, 3 runs (34 atoms, 36 k-points): 18 to 21 s each on 4 vCPUs (AMD EPYC), summing to 59 s.", "r²SCAN single point with band energies, 2 runs (102 atoms, 9 k-points, bands at 20 k-points, cell with vacuum): 98 s to 2.0 min each on 16 vCPUs.", "r²SCAN single point with band energies, 2 runs (34 atoms, bands at 1 k-point): 11 s (18 k-points) and 13 s (24 k-points) on 4 vCPUs (AMD EPYC).", "HSE06 single point with band energies (34 atoms, 18 k-points, bands at 1 k-point): 16 s on 16 vCPUs (AMD EPYC).", "HSE06 single point (68 atoms, 4 k-points, cell with vacuum): 47 s on 16 vCPUs (AMD EPYC).", "Together these used 15 vCPU-hours.", "These runs were for 5 cuts of its faces together."]}}